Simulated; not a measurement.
{"formula": "Ta2Pd", "space_group": "Fmmm", "property": "plasma frequency and Fermi velocity", "method": {"name": "r²SCAN", "program": "The DFT code and BoltzTraP2 26.3.1", "known_error": "In our tests on 28 metals, its plasma frequencies missed the measured ones by 13% in the median and were mostly too high, most of all in the magnets Fe and FeSn, at 1.7 and 2.6 times the measured."}, "notes": ["BoltzTraP2 interpolated the bands from 711 irreducible k-points. The sums over the Fermi surface are at 300 K, without spin–orbit coupling. The plasma frequency is Drude's, unscreened. All electrons are taken to have one mean free path λ, which isn't calculated. Correlations that make electrons heavier are left out."], "structure": {"cell": {"a": 3.647, "b": 4.288, "c": 12.846}, "sites": [["Ta", "8i", 0, 0, 0.3368], ["Pd", "4a", 0, 0, 0]], "relaxed_in": "r²SCAN", "starting_structure": "a calculated one, made by putting other elements into a structure from the Materials Project or the Crystallography Open Database and relaxing it with the learned potential PET-OMat"}, "values": {"plasma_frequency_eV": 5.79, "rms_fermi_velocity_1e5_m_per_s": 5.42, "resistivity_times_mean_free_path_1e-16_ohm_m2": 8.44, "lowest_plasma_frequency_eV": 4.92, "highest_plasma_frequency_eV": 6.93, "resistivity_times_mean_free_path_along_best_axis_1e-16_ohm_m2": 5.37, "resistivity_times_mean_free_path_along_worst_axis_1e-16_ohm_m2": 12.1}, "ground_state": {"method": "r²SCAN", "program": "dft", "energy_above_hull_meV_per_atom": 36, "magnetic_order": "none"}, "notes_on_the_results": {"notes": ["The plasma frequency is 6.93 eV along a, 5.31 along c and 4.92 along b, with a root mean square of 5.79. On their own k-mesh, these sums have 0.73 states per eV and atom at the Fermi level.", "The resistivity times λ is 5.37 × 10⁻¹⁶ Ω m² along a, 11.6 along c and 12.1 along b, with a harmonic mean of 8.44.", "The remaining notes are on the crystal's structure and ground state.", "The crystal lies 36 meV per atom above another structure of this formula, one from OQMD in space group P4/nmm."]}, "run_times": {"this_property": ["r²SCAN single point with band energies, 3 runs (3 atoms, 1,125 k-points): from 7 s (bands at 320 k-points) to 12 s (bands at 711 k-points) on 4 vCPUs (Intel Xeon 6975P-C), summing to 27 s.", "BoltzTraP2, band interpolation and Boltzmann transport, 2 runs (3 atoms): 13 s (3 bands, 255 irreducible k-points) and 14 s (4 bands, 711 irreducible k-points) on 4 vCPUs (AMD EPYC).", "Together these used 3.6 vCPU-minutes."]}}